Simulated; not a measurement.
{"formula": "Hg3Tl2S2", "space_group": "Cmmm", "property": "spin–orbit splittings at the band edges", "method": {"name": "r²SCAN with spin–orbit coupling", "program": "dft", "known_error": "In our tests on 11 semiconductors with no atom heavier than tellurium, r²SCAN's split-off energies were typically 5% under the measured ones (in Carrier and Wei, arXiv:cond-mat/0403409), while its gaps are usually too narrow, and its spin splittings have had only one test against measurement (Sakano et al., arXiv:1205.3005)."}, "notes": ["The bands, and so the gap, were made self-consistent with spin–orbit coupling, with no atom moved.", "The crystal has an inversion, which with time reversal keeps every level twofold, so no band's spins are split.", "Coordinates of k are in the reciprocal axes of the conventional cell."], "caution": "Some of these results are doubtful; see the notes after them.", "values": {"r²SCAN_gap_without_the_coupling_eV": 0.5, "r²SCAN_gap_with_the_coupling_eV": 0.41, "valence_top_at": "near k = (0.12, 0, 0.2)", "conduction_bottom_at": "near k = (0.29, 0, 0.5)", "valence_spin_splitting_meV": 0, "valence_spin_splitting_coefficient_α_eV_Å": 0, "conduction_spin_splitting_meV": 0, "conduction_spin_splitting_coefficient_α_eV_Å": 0}, "structure": {"cell": {"a": 3.916, "b": 28.107, "c": 3.834}, "sites": [["Hg", "2a", 0, 0, 0], ["Hg", "4i", 0, 0.2066, 0], ["Tl", "4j", 0, 0.3732, 0.5], ["S", "4i", 0, 0.0823, 0]], "relaxed_in": "r²SCAN+rVV10", "starting_structure": "a calculated one from the Alexandria database"}, "ground_state": {"method": "r²SCAN+rVV10", "program": "dft", "energy_above_hull_meV_per_atom": 96, "magnetic_order": "none"}, "notes_on_the_results": {"notes": ["In so narrow a gap the coupling may have inverted the bands, which this calculation doesn't check.", "Without the coupling, neither edge is a threefold level that lies clear of the other bands, so no split-off energy is given.", "The remaining notes are on the crystal's structure and ground state.", "In r²SCAN+rVV10, a gap as narrow as this crystal's is often half the real one, or less."]}, "run_times": {"this_property": ["r²SCAN single point, 2 runs (7 atoms): 8 s (42 k-points) and 15 s (192 k-points) on 4 vCPUs (Intel Xeon).", "r²SCAN single point with band energies, 4 runs (7 atoms, 112 k-points): from 9 s (bands at 10 k-points) to 27 s (bands at 131 k-points) on 4 vCPUs (Intel Xeon), summing to 66 s.", "r²SCAN+SOC single point with band energies (7 atoms, 70 k-points, with a search for the band edges over many further k-points): 21 s on 16 vCPUs (Intel Xeon).", "Together these used 12 vCPU-minutes."]}}